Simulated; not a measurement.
{"series": "MoOI2*, on the clean faces of conductors", "what_changes": "the face", "about": "These values are gathered from the members' own records, and the series may have further members that aren't given here. A pair of members is compared in the methods that have both. The methods disagree on it if two put it in opposite orders, each by more than any stated margin, and it's otherwise too close to tell if one is within that margin. Signs are counted likewise. A percentage is null where the mean size is within the margin. Agreement between methods doesn't show that they're right.", "quantities": [{"quantity": "the energy of MoOI2(g) → MoOI2*, in eV", "methods_and_checks": ["Plane-wave PAW DFT. rev-vdW-DF2 made the structures and vibrations, from starts that learned potentials proposed, and r²SCAN+rVV10, optB88-vdW and RPBE are single points on those structures. optB88-vdW is close kin to rev-vdW-DF2, so their agreement shows little, and RPBE has no dispersion, so it binds large fragments too weakly. A star marks what is adsorbed. Each fragment is alone in its cell on a clean face, where a film that grows is crowded and rough. Energies are electronic, with no zero-point energy unless they say so. Against 9 binding energies of H, O and small molecules on Ru, Rh and Ir, derived from measurements, the mean absolute error was 0.33 eV (29% of the mean size) in rev-vdW-DF2, 0.49 (43%) in r²SCAN+rVV10, 0.33 (29%) in optB88-vdW and 0.29 (25%) in RPBE. In rev-vdW-DF2, all of them were too strong. RPBE's error is mostly that of NH₃ and two alkanes, which it binds too weakly or not at all. In rev-vdW-DF2, 7 differences between them of over 0.2 eV (0.61 on average) were 25% off, and 100% had the right sign. So rev-vdW-DF2 missed our pass mark (0.2 eV and 25%, with differences under 50% off and 85% right in sign). Trends between faces are barely tested. No measured case had a halogen, a precursor or a large ligand, or was on Mo or a compound. In all 26 whole reactions that were checked against tabulated enthalpies (of metal halides, carbonyls and RuO₄), all four methods put the way from the gaseous precursor to the film too far uphill, by a mean 1.6 to 1.9 eV a molecule (47% to 57% of the mean size). Their spread doesn't show this error, and how it's shared among the steps is unknown."], "members": [{"member": "Mo(110)", "note": "In DFT 3 of its 5 starts didn't stay whole, and the lowest of those became MoOI* + I*, so this minimum may be a high and short-lived one, whose energy is no guide to how strongly the face binds it.", "rev-vdW-DF2": -6.25, "r²SCAN+rVV10": -6.53, "optB88-vdW": -6.12, "RPBE": -4.19}, {"member": "Mo(111)", "note": "It is 0.10 eV higher in rev-vdW-DF2 in the lowest pose found with no bond past the usual limit. In DFT 1 of its 5 starts didn't stay whole, and the lowest of those became MoOI* + I*, so this minimum may be a high and short-lived one, whose energy is no guide to how strongly the face binds it.", "rev-vdW-DF2": -7.35, "r²SCAN+rVV10": -7.73, "optB88-vdW": -7.16, "RPBE": -5.38}, {"member": "Mo(321)", "note": "It is 0.18 eV higher in rev-vdW-DF2 in the lowest pose found with no bond past the usual limit. In DFT 1 of its 5 starts didn't stay whole, and the lowest of those became MoOI* + I*, so this minimum may be a high and short-lived one, whose energy is no guide to how strongly the face binds it.", "rev-vdW-DF2": -7.45, "r²SCAN+rVV10": -7.83, "optB88-vdW": -7.25, "RPBE": -5.48}, {"member": "Mo₃Si(110)", "rev-vdW-DF2": -4.75, "r²SCAN+rVV10": -4.69, "optB88-vdW": -4.61, "RPBE": -2.82}, {"member": "Mo₅Si₃(110)", "rev-vdW-DF2": -4.87, "r²SCAN+rVV10": -4.96, "optB88-vdW": -4.67, "RPBE": -2.92}, {"member": "hexagonal MoSi₂(10-11)", "rev-vdW-DF2": -4.71, "r²SCAN+rVV10": -4.7, "optB88-vdW": -4.7, "RPBE": -2.89}, {"member": "tetragonal MoSi₂(110)", "rev-vdW-DF2": -5.31, "r²SCAN+rVV10": -5.31, "optB88-vdW": -5.25, "RPBE": -3.31}, {"member": "tetragonal MoSi₂(112)", "note": "In DFT 1 of its 5 starts didn't stay whole, and the lowest of those became MoOI* + I*, so this minimum may be a high and short-lived one, whose energy is no guide to how strongly the face binds it.", "rev-vdW-DF2": -4.6, "r²SCAN+rVV10": -4.83, "optB88-vdW": -4.49, "RPBE": -2.96}], "agreement": {"margin": 0.05, "all methods but RPBE": {"on_each_member's_sign": {"agree": 8, "disagree": 0}, "on_each_pair's_order": {"agree": 24, "disagree": 2, "too_close_to_tell": 2}}, "all methods": {"on_each_member's_sign": {"agree": 8, "disagree": 0}, "on_each_pair's_order": {"agree": 23, "disagree": 2, "too_close_to_tell": 3}}, "r²SCAN+rVV10 against rev-vdW-DF2": {"on_each_member's_sign": {"agree": 8, "disagree": 0}, "on_each_pair's_order": {"agree": 25, "disagree": 2, "too_close_to_tell": 1}, "mean_difference": -0.161, "mean_absolute_difference_as_percent_of_the_mean_size": 3.2, "mean_absolute_difference_in_changes_between_members_as_percent_of_their_mean_size": 15.8}, "optB88-vdW against rev-vdW-DF2": {"on_each_member's_sign": {"agree": 8, "disagree": 0}, "on_each_pair's_order": {"agree": 26, "disagree": 0, "too_close_to_tell": 2}, "mean_difference": 0.13, "mean_absolute_difference_as_percent_of_the_mean_size": 2.3, "mean_absolute_difference_in_changes_between_members_as_percent_of_their_mean_size": 6.0}, "RPBE against rev-vdW-DF2": {"on_each_member's_sign": {"agree": 8, "disagree": 0}, "on_each_pair's_order": {"agree": 23, "disagree": 2, "too_close_to_tell": 3}, "mean_difference": 1.92, "mean_absolute_difference_as_percent_of_the_mean_size": 33.9, "mean_absolute_difference_in_changes_between_members_as_percent_of_their_mean_size": 10.4}}}]}